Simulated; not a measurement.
{"formula": "Bi(SeO3)Cl", "space_group": "P2_12_12_1", "property": "refractive index and optical absorption", "method": {"name": "r²SCAN with spin–orbit coupling, by independent particles, with the shift that would give HSE06's gap without the coupling, and without excitons, local fields or phonons", "program": "dft", "known_error": "In our tests it missed 15 measured gaps of compounds of Tl, Pb or Bi by 0.4 eV on average, mostly too low, and eight refractive indices were 4% too high."}, "notes": ["Each transition is smeared by 0.1 eV, which limits how well an onset is placed.", "Local fields, which are strong in a molecule or a molecular ion, would lower the index most along its bonds, and can halve the birefringence.", "The remaining notes are on the crystal's structure and ground state.", "With spin–orbit coupling a gap in r²SCAN is usually too narrow, so it needn't be nearer the real one than the gap without."], "structure": {"cell": {"a": 6.537, "b": 7.998, "c": 8.651}, "sites": [["Bi", "4a", 0.0347, 0.1947, 0.3274], ["Se", "4a", 0.1546, 0.0935, 0.9494], ["Cl", "4a", 0.2477, 0.5175, 0.8553], ["O", "4a", 0.1174, 0.8887, 0.3531], ["O", "4a", 0.1693, 0.8789, 0.9653], ["O", "4a", 0.2346, 0.1549, 0.1286]], "relaxed_in": "r²SCAN", "starting_structure": "a calculated one from the Materials Project"}, "values": {"refractive_index_at_long_wavelengths": 2.07, "electronic_permittivity": 4.29, "refractive_index_at_589_nm": 2.14, "refractive_index_at_589_nm_by_polarisation": {"along a": 2.09, "along b": 2.22, "along c": 2.12}, "birefringence_at_long_wavelengths": 0.11, "birefringence_at_589_nm": 0.123, "abbe_number": 20, "onset_of_direct_absorption_at_1_per_μm_eV": 4.17, "onset_above_band_gap_eV": 0.08, "onset_of_direct_absorption_at_10_per_μm_eV": 4.31, "direct_absorption_at_589_nm_per_μm": 0, "efficiency_of_an_ideal_solar_cell_0.5_μm_thick_by_direct_absorption_percent": 0.0}, "ground_state": {"method": "r²SCAN", "program": "dft", "energy_above_hull_meV_per_atom": 0, "magnetic_order": "none"}, "notes_on_the_results": {"notes": ["Every transition is moved up by 0.78 eV, which without the coupling would make the least direct gap 4.85 eV, as in HSE06. The coupling narrows r²SCAN's least direct gap by 0.69 eV, to 3.39 eV, which the shift makes 4.17 eV. It narrows r²SCAN's band gap by 0.61 eV, and the same change turns the 4.70 eV in HSE06 into 4.09 eV.", "The polarisations' onsets lie close together: their spread, from where one reaches 1 per μm to where all do, is 0.01 eV.", "Up to 11 eV, the mean ε₂, smoothed, has peaks of 4.9 at 5.7 eV and 5.8 at 7.3 eV.", "Without the coupling, by the same functional and shift, absorption would reach 1 per μm at 4.85 eV, which is 0.15 eV above its band gap of 4.70 eV; the index at 589 nm would be 2.09; the Abbe number would be 24.9; a film's efficiency would be 0.0%.", "The remaining notes are on the crystal's structure and ground state.", "Without spin–orbit coupling, a wide gap in r²SCAN of an oxide of Bi is typically within about 10% of the measured edge of absorption."]}, "run_times": {"this_property": ["r²SCAN single point (24 atoms, 24 k-points): 25 s on 4 vCPUs (AMD EPYC).", "HSE06 single point with band energies (24 atoms, 3×3×3 k-mesh, bands at 10 k-points): 2.1 min on 16 vCPUs (AMD EPYC).", "r²SCAN+SOC single point with band energies (24 atoms, 24 k-points, with a search for the band edges over many further k-points): 39 s on 16 vCPUs (AMD EPYC).", "r²SCAN+SOC single point with independent-particle optics (24 atoms, 36 k-points, 972-point k-mesh for the optics, 178 empty bands): 49 min on 32 vCPUs (AMD EPYC).", "r²SCAN single point with independent-particle optics (24 atoms, 36 k-points, 972-point k-mesh for the optics, 89 empty bands): 6.2 min on 16 vCPUs (AMD EPYC).", "r²SCAN single point with independent-particle optics (24 atoms, 54 k-points, 89 empty bands): 22 min on 4 vCPUs (AMD EPYC).", "Together these used 30 vCPU-hours."]}}